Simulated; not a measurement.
{"formula": "RbAgNpTe3", "space_group": "Cmcm", "property": "magnetic ordering temperature, exchange couplings and magnons", "method": {"name": "r²SCAN linear response, with a classical Monte Carlo", "program": "The DFT code and UppASD 6.0.2", "known_error": "Our tests had too few crystals with such spins to give its error."}, "notes": ["These values belong to the calculated collinear order, which may well not be the real one, and another order would have others.", "The spins are turned slightly, with all the electrons free to relax, and the energy is mapped on E = −Σ J e·e over pairs of unit vectors, so a positive J favours parallel spins.", "The response is on a k-mesh of 40 points, with 252 empty bands and a smearing of 0.05 eV.", "The Curie–Weiss temperature is much rougher than an ordering temperature, and can have the wrong sign where couplings compete.", "With the same couplings, quantum spins S would have mean-field and Curie–Weiss temperatures (S + 1)/S times as large as these classical ones.", "The remaining notes are on the crystal's structure and ground state.", "A partly filled 5f shell has several states in r²SCAN, and a calculation can end in one that is up to 0.1 eV per atom above the lowest, with another gap and another ranking of the magnetic orders.", "The ground state's moments on neptunium are the spins alone, without the orbital moments that spin–orbit coupling brings. The real moments on neptunium, and their order, may be quite different, or they may vanish.", "With moments on an open 5f shell, the gap in r²SCAN+rVV10 was typically one to two thirds of HSE06's in our tests, both without spin–orbit coupling, which may narrow them.", "r²SCAN+rVV10 can choose the wrong magnetic order, or give one to a crystal that really has none."], "caution": "Some of these results are doubtful; see the notes after them.", "structure": {"cell": {"a": 4.463, "b": 15.742, "c": 11.515}, "sites": [["Rb", "4c", 0, 0.2488, 0.25], ["Ag", "4c", 0, 0.5391, 0.25], ["Np", "4a", 0, 0, 0], ["Te", "4c", 0, 0.9319, 0.25], ["Te", "8f", 0, 0.3689, 0.5454]], "relaxed_in": "r²SCAN+rVV10", "starting_structure": "a calculated one from the Open Quantum Materials Database"}, "values": {"neel_temperature_K": null}, "ground_state": {"method": "r²SCAN+rVV10", "program": "dft", "energy_above_hull_meV_per_atom": 1, "magnetic_order": "antiferromagnetic"}, "notes_on_the_results": {"notes": ["Because of the f moments of Np, none of the figures below is given as a value.", "In this calculation it is an insulator. Its spins are Np 3.11 μB, with what they induce around them. Spin–orbit coupling is left out, and the functional describes the f moments of Np badly, so what follows may be far from the truth.", "The chief couplings in meV, each with the first atom's number of such neighbours and how their spins lie: Np–Np −2.66 (2 at 4.46 Å, opposed), −1.03 (2 at 5.76 Å, opposed), +0.16 (4 at 7.29 Å, parallel), −0.11 (4 at 8.18 Å, half opposed), −1.83 (2 at 8.93 Å, parallel), −0.37 (4 at 10.33 Å, half opposed). They are chosen by strength, number and nearness, and the strongest left out is Np–Np −0.23 (2 at 11.52 Å, parallel).", "All of one atom's couplings add up to: Np +4.98 meV. In such a sum each counts as positive where it favours this order. The model fades them out between 7 and 14 Å, and each sum is of the faded ones, though the chief couplings are given whole. In the model, parallel spins lie 8.1 meV per spin above this order, with the structure held.", "Cooled in UppASD, the model ends in a spiral or canted state, 1.0 meV per spin below this order. That gain is 28.9% of the cooled state's energy. In that state the Np–Np pairs at 4.46 Å that are opposed in this order have a mean cosine of −0.50, and the Np–Np pairs at 8.93 Å that are parallel in this order have a mean cosine of −0.50.", "In a classical Monte Carlo (UppASD) the cooled state orders at 14 K, against 27 K in mean field. That state isn't the collinear order that was calculated. Couplings from small turns may not hold so far from the calculated order, so they suggest only that turning some spins would lower it. The Curie–Weiss temperature is −44 K for these classical spins.", "In our tests this response put near neighbours' couplings up to about 4 meV too far in favour of the order that it started from. With couplings as weak as these, that can decide whether the order is stable, and raise its temperature and its magnons' energies and speeds.", "The remaining notes are on the crystal's structure and ground state.", "The ground state's band edges weren't searched for again with spin–orbit coupling, so its gap with that may be too wide."]}, "run_times": {"this_property": ["r²SCAN single point (24 atoms, 20 k-points, spin-polarised, light settings): 89 s on 16 vCPUs (Intel Xeon).", "r²SCAN single point with exchange couplings (24 atoms, 40 k-points, spin-polarised): 18 min on 32 vCPUs (Intel Xeon).", "UppASD, classical Heisenberg Monte Carlo temperature scan with the model's ground state (4 spins and 100 couplings per cell, supercells of some thousands of spins): 33 s on 16 vCPUs (Intel Xeon).", "Together these used 10 vCPU-hours."]}}